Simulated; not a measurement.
{"formula": "CaMg9Pt2", "space_group": "I4_1/amd", "property": "relaxed structure and formation energy", "method": {"name": "r²SCAN", "program": "our DFT code", "known_error": "On alloys and other crystals with few anions or none in our tests, it missed measured formation enthalpies by 0.05 eV per atom and volumes by 1.5% on average. Its competing phases and elements may have used any of our builds. Put on one zero, their energies agreed within 0.13 meV per atom in nine of ten, but about one magnetic run in fifty ended in another state."}, "notes": ["A learned potential took the relaxation's first steps, and DFT finished it. No distortion of lower symmetry was looked for, except any that an order of spins or orbitals brings, so the crystal may be unstable against one.", "The values with spin–orbit coupling rest on a further run, with no atom moved. All the others leave it out. In our tests on six compounds, our DFT code and VASP differed by 0.01 eV per atom on average in the coupling's effect on the formation energy.", "The hull is built from a list of measured and predicted phases of these elements, in the same method. Most of those were relaxed by a learned potential and then loosely by DFT, which in a few left the potential's cell as it was.", "In our tests the cohesive energies of 22 transition metals missed by 0.4 eV per atom on average, and a compound carries its elements' errors in proportion.", "The states at the Fermi level are averaged over about 0.1 eV.", "A label such as Mg1 counts that element's sites, in the structure's order.", "The formation energy is relative to fcc Ca, hcp Mg and fcc Pt.", "Our list of phases has no other structure of this formula, so none was compared."], "values": {"formation_energy_eV_per_atom": -0.385, "energy_above_hull_meV_per_atom": 61, "cohesive_energy_eV_per_atom": 2.79, "band_gap_eV": 0.0, "states_at_fermi_level_per_eV_per_atom": 0.56, "unenhanced_sommerfeld_coefficient_mJ_per_K2_per_mol_of_atoms": 1.32, "density_g_per_cm3": 4.2, "volume_Å3_per_atom": 21.4, "magnetic_order": "none", "formation_energy_with_spin_orbit_eV_per_atom": -0.374, "band_gap_with_spin_orbit_eV": 0.0, "states_at_fermi_level_with_spin_orbit_per_eV_per_atom": 0.57, "dimensions_of_bonding": 3, "is_polar": false, "nearest_neighbours_Å": {"Mg–Pt": 2.77, "Mg–Mg": 2.86, "Ca–Mg": 3.62}, "neighbours": {"Ca": "18 Mg (8 at 3.62, 2 at 3.78 and 8 at 3.84 Å)", "Mg1": "8 Mg at 3.04 Å, 4 Pt at 3.06 Å and 2 Ca at 3.78 Å", "Mg2": "2 Pt at 2.77 and 2.79 Å, 8 Mg at 2.86 to 3.17 Å and 2 Ca at 3.62 and 3.84 Å", "Pt": "10 Mg (4 at 2.77, 4 at 2.79 and 2 at 3.06 Å)"}, "lowest_mixture_of_other_formulas": [{"formula": "Mg3Pt", "space_group": "P6_3cm", "share_of_atoms": 0.667, "formation_energy_eV_per_atom": -0.62, "structure_is_from": "the Materials Project"}, {"formula": "CaMg2", "space_group": "P6_3/mmc", "share_of_atoms": 0.25, "formation_energy_eV_per_atom": -0.131, "structure_is_from": "the Materials Project"}, {"formula": "Mg", "share_of_atoms": 0.083}], "energy_above_that_mixture_meV_per_atom": 61}, "structure": {"origin_choice": 2, "cell": {"a": 11.663, "c": 7.55}, "sites": [["Ca", "4a", 0, 0.75, 0.125], ["Mg", "4b", 0, 0.25, 0.375], ["Mg", "32i", 0.1226, 0.0525, 0.1936], ["Pt", "8d", 0, 0, 0.5]], "relaxed_in": "r²SCAN", "before_relaxation": {"source": "a calculated one from the Alexandria database", "space_group": "I4_1/amd", "origin_choice": 2, "cell": {"a": 11.694, "c": 7.618}, "sites": [["Ca", "4a", 0, 0.75, 0.125], ["Mg", "4b", 0, 0.25, 0.375], ["Mg", "32i", 0.1225, 0.0526, 0.1921], ["Pt", "8d", 0, 0, 0.5]]}}, "notes_on_the_results": {"notes": ["No moments survive from a start with parallel spins."]}, "run_times": {"relaxation_and_ground_state": ["The learned potential PET-MAD, first guess at the structure, which DFT may not use (24 atoms): 9 s on 4 vCPUs (Intel Xeon).", "Our DFT code, r²SCAN single point, 2 runs (24 atoms): 31 s (81 k-points, light settings) and 53 s (3×3×3 k-mesh, spin-polarised) on 4 vCPUs (Intel Xeon).", "Our DFT code, r²SCAN single point (24 atoms, 81 k-points, spin-polarised, light settings): 20 s on 16 vCPUs (Intel Xeon).", "Our DFT code, r²SCAN relaxation, 3 runs (24 atoms): from 10 s (180 k-points, 3 steps) to 19 s (96 k-points, 4 steps) on 16 vCPUs, summing to 45 s.", "Our DFT code, r²SCAN single point with band energies (24 atoms, 96 k-points, bands at 51 k-points): 13 s on 16 vCPUs (AMD EPYC).", "Our DFT code, r²SCAN single point with density of states (24 atoms, 45 k-points, 360-point k-mesh for the density of states): 15 s on 16 vCPUs (Intel Xeon).", "Our DFT code, r²SCAN+SOC single point with density of states (24 atoms, 45 k-points, 360-point k-mesh for the density of states): 24 s on 16 vCPUs (AMD EPYC).", "Together these used 37 vCPU-minutes."]}}